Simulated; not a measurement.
{"formula": "InS", "space_group": "P6_3/mmc", "property": "Bader charges", "method": {"name": "r²SCAN+rVV10, with Bader's analysis of the density", "program": "our DFT code", "known_error": "In our tests on over 100 crystals, our DFT code's and VASP's mean charges of an element differed by 0.01 e in the median, and by about 0.3 e at most, in perchlorates, where our DFT code's match a calculation with all the electrons."}, "notes": ["A Bader charge is not an oxidation state: in a salt it's usually smaller, and in an alloy it also counts how the atoms share the space.", "Our own script averages the atoms' charges, and gives any maximum of the density on a bond between two like atoms of a non-metal or metalloid to those atoms.", "The remaining notes are on the crystal's structure and ground state.", "The gap in r²SCAN+rVV10 is typically 20 to 30% too narrow, by our tests."], "values": {"mean_charges_e": {"In": 0.89, "S": -0.89}, "mean_basin_volumes_Å3": {"In": 22.7, "S": 30.1}}, "structure": {"cell": {"a": 3.869, "c": 16.309}, "sites": [["In", "4f", "1/3", "2/3", 0.1645], ["S", "4f", "1/3", "2/3", 0.5928]], "relaxed_in": "r²SCAN+rVV10", "starting_structure": "a guess, made by putting other elements into another crystal's structure, and relaxing or resizing it with learned potentials"}, "ground_state": {"method": "r²SCAN+rVV10", "program": "our DFT code", "energy_above_hull_meV_per_atom": 13, "magnetic_order": "none"}, "notes_on_the_results": {"notes": ["The remaining notes are on the crystal's structure and ground state.", "The crystal lies 13 meV per atom above another structure of this formula, a measured one (COD 1540925) in space group Pnnm."]}, "run_times": {"this_property": ["Our DFT code, r²SCAN+rVV10 single point with Bader charges (8 atoms, 300 k-points): 11 s on 4 vCPUs (AMD EPYC)."]}}